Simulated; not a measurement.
{"formula": "ScAlCO", "space_group": "R-3m", "property": "electronic permittivity and Born charges", "method": {"name": "HSE06 perturbation theory, with the ions held, on the structure from r²SCAN", "program": "dft", "known_error": "In our tests of HSE06 on 19 crystals without moments, the electronic permittivity was typically 2% from the measured one, and at worst 35% too low."}, "notes": ["Those differ slightly, which adds to the error of any difference between the runs, and can by itself fail a check.", "The indices and the reflectance, at normal incidence, hold well below the gap and above the vibrations, and the polarisability is by Clausius and Mossotti's relation. A single permittivity is a mean over directions, and the single index and the reflectance follow from the mean electronic permittivity. The principal indices are listed lowest first, and the birefringence is their spread.", "Tensors have x along a and y in the plane of a and b, and a Born tensor is that of the atom at its site's listed position, with a row for each direction of the field. An element's sites are numbered in the structure's order.", "The structure's stability wasn't tested in HSE06.", "The remaining notes are on the crystal's structure and ground state.", "A real form can lie above another if it is made at high pressure or temperature. DFT can also misrank two forms, as r²SCAN puts rutile above anatase, and hcp Co above bcc."], "caution": "Some of these results are doubtful; see the notes after them.", "structure": {"cell": {"a": 3.27, "c": 30.08}, "sites": [["Sc", "3a", 0, 0, 0], ["Sc", "3b", 0, 0, 0.5], ["Al", "6c", 0, 0, 0.2391], ["C", "6c", 0, 0, 0.1181], ["O", "6c", 0, 0, 0.3002]], "relaxed_in": "r²SCAN", "starting_structure": "a measured one from the Crystallography Open Database"}, "values": {"electronic_permittivity": 6.94, "refractive_index": 2.63, "principal_refractive_indices": [2.444, 2.725, 2.725], "birefringence": 0.281, "reflectance_below_the_gap": 0.202, "electronic_polarisability_Å3_per_formula_unit": 7.36, "electronic_permittivity_tensor": [[7.43, 0, 0], [0, 7.43, 0], [0, 0, 5.97]], "born_charges_e": [{"site": "Sc1", "mean": 4.4, "tensor": [[4.04, 0, 0], [0, 4.04, 0], [0, 0, 5.13]]}, {"site": "Sc2", "mean": 3.29, "tensor": [[3.88, 0, 0], [0, 3.88, 0], [0, 0, 2.11]]}, {"site": "Al", "mean": 2.44, "tensor": [[2.41, 0, 0], [0, 2.41, 0], [0, 0, 2.49]]}, {"site": "C", "mean": -3.44, "tensor": [[-3.98, 0, 0], [0, -3.98, 0], [0, 0, -2.38]]}, {"site": "O", "mean": -2.84, "tensor": [[-2.39, 0, 0], [0, -2.39, 0], [0, 0, -3.73]]}]}, "ground_state": {"method": "r²SCAN", "program": "dft", "energy_above_hull_meV_per_atom": 15, "magnetic_order": "none"}, "notes_on_the_results": {"notes": ["The field's k-mesh was a little too coarse. So HSE06's response is corrected by two thirds of the change that r²SCAN shows from that mesh to a converged one, since HSE06's electronic permittivity changed by about that share in our tests. Uncorrected, the mean electronic permittivity is 6.77.", "Where the gap without exact exchange is narrow or closed, as it is here, HSE06's electronic permittivity can be far off.", "The remaining notes are on the crystal's structure and ground state.", "The crystal lies 15 meV per atom above another structure of this formula, one from the Materials Project in space group P6_3mc.", "At its size, the gap in r²SCAN is typically 20 to 40% too narrow, by our tests, and can be under half the real one."]}, "run_times": {"this_property": ["HSE06 single point (8 atoms, 100 k-points): 10 s on 16 vCPUs (AMD EPYC).", "HSE06 DFPT permittivity and Born charges with their ground state (8 atoms, 100 k-points): 7.0 min on 16 vCPUs (AMD EPYC).", "r²SCAN DFPT permittivity and Born charges with their ground state (8 atoms, 100 k-points): 43 s on 4 vCPUs (AMD EPYC).", "r²SCAN DFPT permittivity and Born charges with their ground state (8 atoms, 256 k-points, 968-point k-mesh for the density and further k-points of its own for the field's response): 20 s on 16 vCPUs (AMD EPYC).", "Together these used 2.1 vCPU-hours."]}}